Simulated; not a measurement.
{"formula": "LiAg2PuO4", "space_group": "P2/m", "property": "relaxed structure and formation energy", "method": {"name": "r²SCAN+U (U = 1 eV on Pu)", "program": "dft", "known_error": "On 18 oxides and halides of Np and Pu in our tests, each left out of the fit of its elements' energies, it missed measured formation enthalpies by 0.04 eV per atom on average, but, partly against estimated enthalpies, it put some halides 0.05 to 0.27 too low."}, "notes": ["A learned potential took the relaxation's first steps, and DFT finished it. No distortion of lower symmetry was looked for, except any that an order of spins or orbitals brings, so the crystal may be unstable against one.", "The values with spin–orbit coupling rest on a further run, with no atom moved and the spins started along c. All the others leave it out.", "The hull is built from a list of measured and predicted phases of these elements, in the same method. Most of those were relaxed by a learned potential and then loosely by DFT, which in a few left the potential's cell as it was.", "The energies of the metals with a U, and of O₂, F₂ and Cl₂, each have a shift that is fitted to measured formation enthalpies.", "The density takes Pu's mass number as 244.", "A label such as Ag1 counts that element's sites, in the structure's order.", "The formation energy is relative to bcc Li, fcc Ag, Pu's fitted energy and O₂'s fitted energy.", "Our list of phases has no other structure of this formula, so none was compared.", "The moments on plutonium are the spins alone, without the orbital moment, which opposes the spin and is usually as large or larger. The real moments on plutonium, and their order, may be quite different, or they may vanish.", "Plutonium has no stable isotope, so this crystal is radioactive.", "Its gap is called direct or indirect in the zone of the magnetic cell, which is twice as large as the crystal's primitive cell and folds its bands.", "The formation energy isn't corrected for spin–orbit coupling.", "In our tests on NpO₂ and PuO₂, the gap in r²SCAN+U was 0.9 to 1.4 eV too narrow (against the measured gaps in McCleskey et al., J. Appl. Phys. 113, 013515, 2013).", "r²SCAN+U can choose the wrong magnetic order, or give one to a crystal that really has none."], "caution": "Some of these results are doubtful; see the notes after them.", "values": {"formation_energy_eV_per_atom": -1.828, "energy_above_hull_meV_per_atom": 44, "band_gap_eV": 1.4, "gap_is_direct": false, "least_direct_gap_eV": 1.46, "density_g_per_cm3": 7.65, "volume_Å3_per_atom": 14.4, "magnetic_order": "antiferromagnetic", "kind_of_order_is_decided_in_this_method": true, "net_moment_μB_per_formula_unit": 0.0, "band_gap_with_spin_orbit_eV": 1.36, "dimensions_of_bonding": 3, "is_polar": false, "nearest_neighbours_Å": {"Pu–O": 1.98, "Li–O": 2.03, "Ag–O": 2.06}, "neighbours": {"Li": "6 O (2 at 2.03 and 4 at 2.27 Å) [LiO₆ octahedron, uneven bonds, angles 78 to 102°]", "Ag1": "2 O at 2.06 Å (180° apart) and 4 Ag at 3.15 Å", "Ag2": "2 O at 2.06 Å (180° apart) and 4 Ag at 3.15 Å", "Pu": "6 O (2 at 1.98 and 4 at 2.25 Å, the nearest two 180° apart) [PuO₆ octahedron, uneven bonds, angles 76 to 104°]", "O1": "1 Li at 2.03 Å, 1 Ag at 2.06 Å and 2 Pu at 2.25 Å", "O2": "1 Pu at 1.98 Å, 1 Ag at 2.06 Å and 2 Li at 2.27 Å"}, "shortest_distances_of_other_pairs_Å": {"Li–Pu": 3.15, "Li–Ag": 3.52, "Ag–Pu": 3.52, "Li–Li": 3.53, "Pu–Pu": 3.53}, "lowest_mixture_of_other_formulas": [{"formula": "PuO2", "space_group": "Fm-3m", "share_of_atoms": 0.333, "formation_energy_eV_per_atom": -3.613, "structure_is_from": "the Materials Project"}, {"formula": "LiAg3O2", "space_group": "Ibam", "share_of_atoms": 0.333, "formation_energy_eV_per_atom": -0.715, "structure_is_from": "the Materials Project"}, {"formula": "AgO", "space_group": "P2_1/c", "share_of_atoms": 0.167, "formation_energy_eV_per_atom": -0.23, "structure_is_from": "the Materials Project"}, {"formula": "Li5PuO6", "space_group": "C2/m", "share_of_atoms": 0.167, "formation_energy_eV_per_atom": -2.348, "structure_is_from": "Alexandria"}], "energy_above_that_mixture_meV_per_atom": 44}, "structure": {"cell": {"a": 5.214, "b": 3.532, "c": 6.567, "beta": 107.76}, "sites": [["Li", "1a", 0, 0, 0], ["Ag", "1f", 0, 0.5, 0.5], ["Ag", "1g", 0.5, 0, 0.5], ["Pu", "1e", 0.5, 0.5, 0], ["O", "2m", 0.3973, 0, 0.1717], ["O", "2n", 0.115, 0.5, 0.8298]], "relaxed_in": "r²SCAN+U (U = 1 eV on Pu)", "before_relaxation": {"source": "a calculated one from the Alexandria database", "space_group": "P2/m", "cell": {"a": 5.388, "b": 3.492, "c": 6.587, "beta": 106.69}, "sites": [["Li", "1a", 0, 0, 0], ["Ag", "1f", 0, 0.5, 0.5], ["Ag", "1g", 0.5, 0, 0.5], ["Pu", "1e", 0.5, 0.5, 0], ["O", "2m", 0.3919, 0, 0.1687], ["O", "2n", 0.1268, 0.5, 0.8309]]}}, "notes_on_the_results": {"notes": ["Through its 6 O, Li shares edges with 2 Li and 4 Pu. Through its 6 O, Pu shares edges with 4 Li and 2 Pu. That count leaves out Ag.", "Occupations of the f shells' natural orbitals, out of 1 for each spin, with U = 1 eV on Pu: Pu, majority 0.99 × 2, 0.98, 0.54, 0.24, 0.22, 0.10 and minority 0.28, 0.17 × 2, 0.08, 0.06, 0.05, 0.01. These 5f orbitals are found without spin–orbit coupling, which would mix them, so the real states are combinations of them.", "The electrons with a U may settle in several states, and this is the lowest that a search found in this cell."]}, "run_times": {"relaxation_and_ground_state": ["The learned potential PET-OMat, first guess at the structure, which DFT may not use (8 atoms): 9 s on 4 vCPUs (AMD EPYC).", "r²SCAN+U single point, 18 runs: from 11 s (8 atoms, 80 k-points, spin-polarised, light settings) to 54 s (8 atoms, 80 k-points, spin-polarised) on 4 vCPUs, summing to 8.9 min.", "r²SCAN+U single point, 6 runs (spin-polarised): from 10 s (32 atoms, 25 k-points, light settings) to 40 s (16 atoms, 168 k-points) on 16 vCPUs, summing to 2.2 min.", "r²SCAN+U search for the lowest filling of the orbitals, 2 runs (spin-polarised, light settings): 24 s (16 atoms, 12 k-points) and 59 s (8 atoms, 30 k-points) on 4 vCPUs (Intel Xeon).", "r²SCAN+U relaxation, 2 runs (spin-polarised): 61 s (8 atoms, 80 k-points, 9 steps) and 78 s (16 atoms, 40 k-points, 8 steps) on 16 vCPUs (Intel Xeon).", "r²SCAN+U single point with band energies, 2 runs (16 atoms, 168 k-points, spin-polarised): 33 s (bands at 21 k-points) and 55 s (bands at 104 k-points) on 16 vCPUs (Intel Xeon).", "r²SCAN+U single point with band energies (16 atoms, 24 k-points, bands at 11 k-points, spin-polarised): 53 s on 4 vCPUs (Intel Xeon).", "r²SCAN+U+SOC single point with band energies (16 atoms, 24 k-points, bands at 11 k-points): 74 s on 16 vCPUs (Intel Xeon).", "Together these used 2.7 vCPU-hours."]}}